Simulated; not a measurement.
{"formula": "YSc2Mg", "space_group": "P4mm", "property": "plasma frequency and Fermi velocity", "method": {"name": "r²SCAN", "program": "The DFT code and BoltzTraP2 26.3.1", "known_error": "In our tests on 28 metals, its plasma frequencies missed the measured ones by 13% in the median and were mostly too high, most of all in the magnets Fe and FeSn, at 1.7 and 2.6 times the measured."}, "notes": ["BoltzTraP2 interpolated the bands from 192 irreducible k-points. The sums over the Fermi surface are at 300 K, without spin–orbit coupling. The plasma frequency is Drude's, unscreened. All electrons are taken to have one mean free path λ, which isn't calculated. Correlations that make electrons heavier are left out.", "These are the figures of the magnetic order that is given, and can change much with that order.", "The remaining notes are on the crystal's structure and ground state.", "r²SCAN can give a metal moments that are too large, or that the real one lacks, and can choose the wrong order."], "caution": "The crystal's structure or ground state is in some doubt; see the notes after the results.", "values": {"plasma_frequency_eV": 2.36, "rms_fermi_velocity_1e5_m_per_s": 2.48, "resistivity_times_mean_free_path_1e-16_ohm_m2": 25.1, "lowest_plasma_frequency_eV": 1.63, "highest_plasma_frequency_eV": 2.65, "resistivity_times_mean_free_path_along_best_axis_1e-16_ohm_m2": 21.2, "resistivity_times_mean_free_path_along_worst_axis_1e-16_ohm_m2": 39.4, "spin_polarisation_of_current_percent": 25}, "structure": {"cell": {"a": 3.543, "c": 8.425}, "sites": [["Y", "1a", 0, 0, 0], ["Sc", "1a", 0, 0, 0.4955], ["Sc", "1b", 0.5, 0.5, 0.7293], ["Mg", "1b", 0.5, 0.5, 0.2674]], "relaxed_in": "r²SCAN", "starting_structure": "a calculated one from the Alexandria database"}, "ground_state": {"method": "r²SCAN", "program": "dft", "energy_above_hull_meV_per_atom": 54, "magnetic_order": "ferrimagnetic", "kind_of_order_is_decided_in_this_method": false}, "notes_on_the_results": {"notes": ["The plasma frequency is 2.65 eV in the ab plane and 1.63 along c, with a root mean square of 2.36.", "The resistivity times λ is 21.2 × 10⁻¹⁶ Ω m² in the ab plane and 39.4 along c, with a harmonic mean of 25.1.", "The mean plasma frequency is 1.86 eV for the majority spin and 1.45 eV for the minority spin, which add in squares. In these sums the two spins have 0.36 and 0.55 states per eV and atom, with root-mean-square velocities of 3.12 and 1.96 × 10⁵ m/s. With one relaxation time, the current's spin polarisation is 25%, in favour of the majority spin.", "The remaining notes are on the crystal's structure and ground state.", "The magnetic order is undecided, since the lowest states are too close to rank with confidence."]}, "run_times": {"this_property": ["r²SCAN single point with band energies, 3 runs (4 atoms, 2,048 k-points, spin-polarised): from 18 s (bands at 75 k-points) to 28 s (bands at 320 k-points) on 16 vCPUs (AMD EPYC), summing to 68 s.", "BoltzTraP2, band interpolation and Boltzmann transport, 2 runs (4 atoms, 8 bands): 5 s (75 irreducible k-points) and 6 s (192 irreducible k-points) on 4 vCPUs (AMD EPYC).", "Together these used 19 vCPU-minutes."]}}